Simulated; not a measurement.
{"formula": "KBe3VF9", "space_group": "P-6c2", "property": "relaxed structure and formation energy", "method": {"name": "r²SCAN+U (U = 1 eV on V)", "program": "dft", "known_error": "On oxides and halides with a U in our tests, it missed measured formation enthalpies by 0.03 eV per atom and volumes by 1% on average. Its competing phases and elements may have used any of our builds. Put on one zero, their energies agreed within 0.13 meV per atom in nine of ten, but about one magnetic run in fifty ended in another state."}, "notes": ["A learned potential took the relaxation's first steps, and DFT finished it. No distortion of lower symmetry was looked for, except any that an order of spins or orbitals brings, so the crystal may be unstable against one.", "The hull is built from a list of measured and predicted phases of these elements, in the same method. Most of those were relaxed by a learned potential and then loosely by DFT, which in a few left the potential's cell as it was.", "The energies of the metals with a U, and of O₂, F₂ and Cl₂, each have a shift that is fitted to measured formation enthalpies.", "In our tests on fluorides of Cr and Co, the method favoured the metal's higher valence by about 0.2 eV per metal atom, which bears on the energy above the hull.", "A label such as F1 counts that element's sites, in the structure's order.", "The formation energy is relative to bcc K, hcp Be, V's fitted energy and F₂'s fitted energy.", "Our list of phases has no other structure of this formula, so none was compared.", "In our tests on five chlorides and bromides, the gap in r²SCAN with a U was up to 1.5 eV too narrow. We have tested no fluoride, whose gap may be several eV too narrow.", "r²SCAN+U can choose the wrong magnetic order, or give one to a crystal that really has none."], "caution": "Some of these results are doubtful; see the notes after them.", "values": {"formation_energy_eV_per_atom": -3.379, "energy_above_hull_meV_per_atom": 0, "band_gap_eV": 3.1, "gap_is_direct": true, "least_direct_gap_eV": 3.1, "density_g_per_cm3": 2.59, "volume_Å3_per_atom": 13.2, "magnetic_order": "antiferromagnetic", "kind_of_order_is_decided_in_this_method": false, "net_moment_μB_per_formula_unit": 0.0, "dimensions_of_bonding": 3, "is_polar": false, "nearest_neighbours_Å": {"Be–F": 1.53, "V–F": 2.08, "K–F": 2.72}, "neighbours": {"K": "6 F at 2.72 Å [6 more F at 3.49 Å]", "Be": "4 F (2 at 1.53, 1 at 1.57 and 1 at 1.58 Å) [BeF₄ tetrahedron]", "V": "6 F at 2.08 Å [VF₆ octahedron]", "F1": "2 Be at 1.57 and 1.58 Å (133° apart)", "F2": "1 Be at 1.53 Å, 1 V at 2.08 Å and 1 K at 2.72 Å"}, "shortest_distances_of_other_pairs_Å": {"Be–Be": 2.88, "Be–V": 3.36, "K–Be": 3.69, "K–V": 3.82}, "lowest_mixture_of_other_formulas": [{"formula": "KBe2F5", "space_group": "C2", "share_of_atoms": 0.571, "formation_energy_eV_per_atom": -3.443, "structure_is_by_analogy": true}, {"formula": "BeF2", "space_group": "P3_121", "share_of_atoms": 0.214, "formation_energy_eV_per_atom": -3.517, "structure_is_from": "the Materials Project"}, {"formula": "VF2", "space_group": "P4_2/mnm", "share_of_atoms": 0.214, "formation_energy_eV_per_atom": -2.998, "structure_is_from": "the Materials Project"}], "energy_above_that_mixture_meV_per_atom": -15}, "structure": {"cell": {"a": 6.623, "c": 9.728}, "sites": [["K", "2a", 0, 0, 0], ["Be", "6k", 0.446, 0.06, 0.25], ["V", "2c", "1/3", "2/3", 0], ["F", "6k", 0.4271, 0.2881, 0.25], ["F", "12l", 0.076, 0.4027, 0.1195]], "relaxed_in": "r²SCAN+U (U = 1 eV on V)", "before_relaxation": {"source": "a guess, made by putting other elements into another crystal's structure, and relaxing or resizing it with learned potentials", "space_group": "P-6c2", "cell": {"a": 6.613, "c": 9.707}, "sites": [["K", "2a", 0, 0, 0], ["Be", "6k", 0.4477, 0.0597, 0.25], ["V", "2c", "1/3", "2/3", 0], ["F", "6k", 0.4264, 0.2863, 0.25], ["F", "12l", 0.0738, 0.404, 0.1176]]}}, "notes_on_the_results": {"notes": ["The lowest orders that were compared lie within 1 meV per magnetic atom of each other, so in this method the crystal would order only below about 10 K, if at all, unless other pairs of spins couple more strongly.", "Through its 4 F, Be shares corners with 2 Be (Be–F–Be 133°) and 2 V. Through its 6 F, V shares corners with 6 Be. That count leaves out K.", "The relaxed crystal is itself among the listed phases, one built by analogy with a form of KZnBe₃F₉.", "The magnetic order is undecided, since the lowest states are too close to rank with confidence.", "The gap depends on the order: in r²SCAN+U and on the same k-points, another state, with a net moment of 3.0 μB per formula unit, has a gap that is 0.10 eV narrower.", "Occupations of the d shells' natural orbitals, out of 1 for each spin, with U = 1 eV on V: V, majority 1.00 × 3, 0.10 × 2 and minority 0.09 × 2, 0.03 × 3.", "The band gap is direct, at Γ."]}, "run_times": {"relaxation_and_ground_state": ["The learned potential PET-OMat, first guess at the structure, which DFT may not use (28 atoms): 13 s on 4 vCPUs (AMD EPYC).", "r²SCAN+U single point, 6 runs: from 17 s (28 atoms, 18 k-points, light settings) to 50 s (28 atoms, 48 k-points, spin-polarised) on 4 vCPUs (Intel Xeon), summing to 3.4 min.", "r²SCAN+U single point, 5 runs (spin-polarised): from 8 s (56 atoms, 16 k-points, light settings) to 33 s (28 atoms, 144 k-points) on 16 vCPUs, summing to 91 s.", "r²SCAN+U relaxation (28 atoms, 48 k-points, spin-polarised, 6 steps): 36 s on 16 vCPUs (Intel Xeon).", "r²SCAN+U single point with band energies, 2 runs (28 atoms, 144 k-points, spin-polarised): 21 s (bands at 51 k-points) and 48 s (bands at 21 k-points) on 16 vCPUs.", "Together these used 67 vCPU-minutes."]}}